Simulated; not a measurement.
{"material": "amorphous Ti₀.₈Pr₀.₂O₁.₉ on GaN", "family": "amorphous insulators on GaN and silicon carbide", "design": {"channel": "GaN", "host": "Ti", "guest": "Pr", "share": 0.2, "nitrogen": 0}, "what": "one cell of amorphous Ti₀.₈Pr₀.₂O₁.₉", "formula": "Pr8Ti32O76", "method": "Quenched from the melt with the learned potential PET-MAD, which also gave the vibrations, and relaxed with its cell in r²SCAN (our DFT code). The gap with vibrations is from one snapshot, so its difference from the gap at rest is noisy. A gap is at Γ. It passes over one filled level for every 20 anions, and up to as many empty ones that are spread over fewer than ten atoms. The number of empty levels that are passed over is 0 in r²SCAN, 0 in HSE06, and in dielectric-dependent PBE0 0 at rest and 2 in the snapshot. So those four gaps may not all end on the same level. With no empty level passed over in each, and the same filled ones, the gaps would be 3.25, 4.45, 4.89 and 4.15 eV. Our DFT code is version 0.2.0, and VASP is version 6.6.1, in our patched build r10. PET-MAD gives forces in two ways, as the gradient of its energy and by a quicker direct prediction, which needn't agree with it. This cell was quenched with the gradient, and the glasses in the method's own check against measurements with the direct forces. The optical permittivity is from r²SCAN in VASP.", "check_against_measurements": {"summary": "Barriers for holes were compared with 18 photoemission values from three groups, mostly of simple oxides on GaN. A change of insulator within one group's values was 0.63 eV off, against 1.03 eV for predicting no change, but among the metal oxides alone it was hardly better than predicting no change. Barriers for electrons failed the same check (1.6 eV off, no better than no change), and oxynitrides, the interface's own dipole and the other properties are unchecked.", "properties": {"barrier for holes": {"bar": "missed, with an error in a change of 0.63 eV, where 0.5 was allowed and predicting no change gives 1.03", "least_change_taken_as_resolved": "0.65 eV"}}, "failed": {"barrier for electrons": "an error in a change of 1.63 eV, against a bar of 0.50 and 1.60 for predicting no change"}}, "known_limit": "Against 12 measured cases on GaN and SiC, ten of this method's conduction edges were within about 0.8 eV, as often high as low. MgO's was about 3 eV too low, and that of an oxide of Al and Ti 1.5 eV too high. So a change in the barrier for electrons between insulators was no better than predicting none. Where our DFT code holds a lanthanide's 4f shell in the core, it uses pslibrary's PAW files with an added f projector. That projector was set by agreement with VASP, so a repeat in VASP isn't wholly independent.", "caveats": ["The learned potential treated Pr as La. DFT has Pr with its 4f shell in the core, so the edges leave out any 4f levels.", "By our own rule, a cell is partly crystallised if its cations' strongest Bragg peak is over half a perfect crystal's. Glassy ones have 0.15 to 0.4 of it, and some lie between.", "The hybrid's gaps of these glasses can miss those of real films by about 2 eV either way. Silica's is 9.9 eV against a measured 8.9 (Afanas'ev and Stesmans, 2000), and MgO's barriers on GaN are 2.3 eV for holes and 0.1 for electrons, against a measured 1.2 and 2.8 (Supardan and colleagues, 2019)."], "quench_ps": 14.4, "partly_crystallised": false, "density_g_cm3": 4.16, "optical_permittivity_zz": 4.609, "gap_ev": {"r2scan": 3.248, "hse06": 4.446, "dielectric_dependent_pbe0": 4.892, "dielectric_dependent_pbe0_with_vibrations": 4.462}, "cations": {"Pr": {"anions_around": 8.125, "median_bond_angstrom": 2.513}, "Ti": {"anions_around": 5.375, "median_bond_angstrom": 1.924}}, "largest_force_left_ev_angstrom": 0.062, "structure_from_learned_potential": {"lattice_angstrom": [[11.826, 0.0, 0.0], [0.0, 11.826, 0.0], [0.0, 0.0, 11.826]], "sites_fractional": [["Pr", 0.9925, 0.9719, 0.3894], ["O", 0.1703, 0.023, 0.3145], ["O", 0.1913, 0.028, 0.0664], ["O", 0.4817, 0.0151, 0.6904], ["O", 0.3208, 0.6227, 0.7283], ["O", 0.5001, 0.3203, 0.2871], ["Ti", 0.8789, 0.4944, 0.0324], ["Pr", 0.2773, 0.3905, 0.2236], ["O", 0.0211, 0.0475, 0.5828], ["Ti", 0.3025, 0.0629, 0.3892], ["O", 0.632, 0.1412, 0.4715], ["O", 0.869, 0.4183, 0.1581], ["Ti", 0.1638, 0.951, 0.6082], ["Ti", 0.6466, 0.1723, 0.9858], ["O", 0.5109, 0.1453, 0.038], ["O", 0.0557, 0.7287, 0.2989], ["O", 0.1891, 0.4319, 0.0265], ["Ti", 0.2318, 0.3085, 0.9428], ["O", 0.3764, 0.5473, 0.2583], ["O", 0.5847, 0.6808, 0.9573], ["Ti", 0.0126, 0.6442, 0.6471], ["Pr", 0.8785, 0.3544, 0.7554], ["O", 0.3748, 0.3206, 0.8788], ["O", 0.306, 0.7015, 0.1078], ["Pr", 0.5897, 0.1811, 0.6842], ["Ti", 0.2148, 0.7554, 0.0087], ["O", 0.9425, 0.4277, 0.3718], ["O", 0.191, 0.2188, 0.6904], ["O", 0.6946, 0.2796, 0.0894], ["O", 0.134, 0.9873, 0.7656], ["O", 0.395, 0.2101, 0.5016], ["O", 0.3438, 0.0627, 0.8867], ["O", 0.7797, 0.1841, 0.643], ["O", 0.1563, 0.2983, 0.4573], ["Ti", 0.3717, 0.5588, 0.5981], ["Ti", 0.0993, 0.5031, 0.8966], ["O", 0.6626, 0.8054, 0.5797], ["O", 0.0822, 0.2608, 0.1969], ["O", 0.719, 0.7258, 0.7904], ["Ti", 0.5993, 0.8133, 0.8866], ["Ti", 0.6432, 0.4819, 0.5725], ["O", 0.2802, 0.1943, 0.2923], ["Ti", 0.8796, 0.0706, 0.6473], ["O", 0.4673, 0.0875, 0.3275], ["O", 0.1695, 0.6511, 0.9026], ["O", 0.3915, 0.9701, 0.148], ["Ti", 0.1684, 0.14, 0.1949], ["Pr", 0.5048, 0.6343, 0.1431], ["O", 0.5294, 0.5063, 0.832], ["O", 0.7413, 0.8808, 0.9639], ["Pr", 0.2699, 0.7072, 0.3204], ["Ti", 0.023, 0.5716, 0.3638], ["Ti", 0.4114, 0.9429, 0.8058], ["Ti", 0.4783, 0.9189, 0.2673], ["O", 0.2885, 0.2175, 0.0761], ["Ti", 0.7021, 0.0142, 0.4178], ["O", 0.7499, 0.5084, 0.9416], ["O", 0.0602, 0.5877, 0.512], ["Ti", 0.0528, 0.9665, 0.0649], ["Ti", 0.7763, 0.8072, 0.6666], ["Ti", 0.8129, 0.9971, 0.8988], ["O", 0.7256, 0.4937, 0.709], ["Ti", 0.3648, 0.0788, 0.036], ["O", 0.8831, 0.6132, 0.2739], ["O", 0.9634, 0.6207, 0.0538], ["O", 0.7707, 0.0762, 0.0536], ["O", 0.4595, 0.7676, 0.2764], ["O", 0.8162, 0.9764, 0.5166], ["O", 0.5915, 0.9157, 0.3991], ["O", 0.6998, 0.0958, 0.853], ["O", 0.9457, 0.1536, 0.7731], ["O", 0.5845, 0.3465, 0.5625], ["O", 0.6146, 0.8917, 0.1691], ["O", 0.291, 0.8318, 0.8964], ["O", 0.7331, 0.5148, 0.4508], ["O", 0.1482, 0.5266, 0.3008], ["Ti", 0.6663, 0.5782, 0.8373], ["O", 0.0854, 0.8119, 0.0848], ["O", 0.5107, 0.93, 0.9315], ["Ti", 0.51, 0.2121, 0.401], ["Ti", 0.9583, 0.7191, 0.1785], ["O", 0.8849, 0.7176, 0.6094], ["O", 0.5059, 0.4242, 0.0728], ["O", 0.8283, 0.9458, 0.7421], ["O", 0.3356, 0.669, 0.5016], ["O", 0.8694, 0.843, 0.1707], ["O", 0.9582, 0.333, 0.5914], ["O", 0.967, 0.4119, 0.9387], ["O", 0.774, 0.0267, 0.2789], ["O", 0.1705, 0.4066, 0.8183], ["O", 0.1066, 0.753, 0.7016], ["O", 0.2455, 0.0617, 0.534], ["O", 0.3167, 0.4149, 0.5843], ["O", 0.9608, 0.994, 0.947], ["Ti", 0.7884, 0.4764, 0.3131], ["Ti", 0.2597, 0.2726, 0.5659], ["O", 0.6609, 0.5157, 0.2175], ["O", 0.1194, 0.865, 0.4963], ["O", 0.7298, 0.3305, 0.301], ["O", 0.5042, 0.8055, 0.7638], ["Ti", 0.6117, 0.3685, 0.1908], ["O", 0.5253, 0.5816, 0.5875], ["Ti", 0.0006, 0.3035, 0.4526], ["Ti", 0.1013, 0.1317, 0.7838], ["Ti", 0.5031, 0.3853, 0.921], ["Pr", 0.8774, 0.2188, 0.1979], ["O", 0.9408, 0.1783, 0.3891], ["O", 0.3592, 0.9144, 0.3895], ["O", 0.0032, 0.0495, 0.1822], ["O", 0.6126, 0.2867, 0.8717], ["Pr", 0.4735, 0.8288, 0.5543], ["O", 0.1253, 0.2006, 0.9187], ["O", 0.9963, 0.5437, 0.7624], ["Ti", 0.2443, 0.7465, 0.7678], ["Ti", 0.7488, 0.9402, 0.1398], ["O", 0.3022, 0.8672, 0.6774]]}, "structure_after_r2scan": {"lattice_angstrom": [[12.094, -0.411, 0.367], [-0.411, 11.166, 0.086], [0.367, 0.086, 11.482]], "sites_fractional": [["Pr", 0.9945, 0.9119, 0.4184], ["O", 0.1596, 0.0191, 0.3494], ["O", 0.2095, 0.0299, 0.0836], ["O", 0.4768, 0.0238, 0.6732], ["O", 0.3285, 0.6086, 0.7554], ["O", 0.4719, 0.3329, 0.3023], ["Ti", 0.8446, 0.4649, 0.0366], ["Pr", 0.2763, 0.3821, 0.2101], ["O", 0.0397, 0.0192, 0.6217], ["Ti", 0.3235, 0.0753, 0.3946], ["O", 0.6441, 0.1205, 0.479], ["O", 0.8529, 0.3957, 0.1815], ["Ti", 0.176, 0.928, 0.6287], ["Ti", 0.649, 0.2001, 0.9921], ["O", 0.5219, 0.1985, 0.0969], ["O", 0.0414, 0.7427, 0.2866], ["O", 0.1672, 0.412, 0.0294], ["Ti", 0.2113, 0.304, 0.8925], ["O", 0.3614, 0.5477, 0.2712], ["O", 0.6001, 0.7069, 0.9505], ["Ti", 0.0235, 0.6732, 0.6126], ["Pr", 0.8919, 0.3665, 0.7421], ["O", 0.3444, 0.3636, 0.8241], ["O", 0.2904, 0.7218, 0.1339], ["Pr", 0.6191, 0.1693, 0.6947], ["Ti", 0.2176, 0.7787, 0.0261], ["O", 0.9458, 0.3958, 0.3844], ["O", 0.191, 0.2151, 0.7283], ["O", 0.6981, 0.3372, 0.0488], ["O", 0.1511, 0.9642, 0.795], ["O", 0.3964, 0.2021, 0.4915], ["O", 0.3747, 0.0677, 0.9137], ["O", 0.8007, 0.2212, 0.6171], ["O", 0.1976, 0.2813, 0.4392], ["Ti", 0.3797, 0.5458, 0.6193], ["Ti", 0.0823, 0.5007, 0.9509], ["O", 0.6765, 0.8384, 0.5487], ["O", 0.0849, 0.2515, 0.2502], ["O", 0.7205, 0.7306, 0.7564], ["Ti", 0.6349, 0.8413, 0.8604], ["Ti", 0.6392, 0.4726, 0.579], ["O", 0.3001, 0.1636, 0.2405], ["Ti", 0.9161, 0.1314, 0.5938], ["O", 0.483, 0.0962, 0.33], ["O", 0.1703, 0.6519, 0.9332], ["O", 0.4122, 0.9726, 0.1404], ["Ti", 0.1533, 0.1103, 0.2238], ["Pr", 0.4961, 0.6454, 0.1435], ["O", 0.5284, 0.4991, 0.8646], ["O", 0.7552, 0.9008, 0.9646], ["Pr", 0.2539, 0.6938, 0.3462], ["Ti", 0.0085, 0.5518, 0.3453], ["Ti", 0.4347, 0.9522, 0.8116], ["Ti", 0.4836, 0.9209, 0.2683], ["O", 0.3198, 0.2674, 0.0205], ["Ti", 0.7059, 0.9865, 0.4343], ["O", 0.7602, 0.5421, 0.9355], ["O", 0.0733, 0.5944, 0.4798], ["Ti", 0.0666, 0.9993, 0.0242], ["Ti", 0.7862, 0.8414, 0.6412], ["Ti", 0.82, 0.0447, 0.8814], ["O", 0.7127, 0.4685, 0.7127], ["Ti", 0.3666, 0.1024, 0.0631], ["O", 0.8748, 0.5987, 0.2702], ["O", 0.9628, 0.5895, 0.0491], ["O", 0.7649, 0.0989, 0.0618], ["O", 0.4441, 0.7653, 0.293], ["O", 0.8366, 0.986, 0.5325], ["O", 0.581, 0.9099, 0.3905], ["O", 0.7454, 0.1849, 0.8553], ["O", 0.9321, 0.1464, 0.7654], ["O", 0.5753, 0.3255, 0.5557], ["O", 0.6103, 0.874, 0.1613], ["O", 0.3142, 0.8325, 0.9048], ["O", 0.729, 0.5089, 0.4502], ["O", 0.1283, 0.5206, 0.2643], ["Ti", 0.6596, 0.5843, 0.841], ["O", 0.0716, 0.8313, 0.0604], ["O", 0.5682, 0.9888, 0.8884], ["Ti", 0.5396, 0.2272, 0.4083], ["Ti", 0.9549, 0.7185, 0.1612], ["O", 0.9088, 0.7698, 0.5736], ["O", 0.4688, 0.4334, 0.0854], ["O", 0.7584, 0.9636, 0.7537], ["O", 0.3417, 0.6571, 0.522], ["O", 0.8493, 0.8197, 0.1612], ["O", 0.0132, 0.2788, 0.5847], ["O", 0.9346, 0.3865, 0.9452], ["O", 0.7779, 0.0092, 0.2874], ["O", 0.1171, 0.4172, 0.8235], ["O", 0.1178, 0.7398, 0.7192], ["O", 0.2482, 0.0618, 0.552], ["O", 0.3204, 0.3979, 0.5916], ["O", 0.9593, 0.9985, 0.9177], ["Ti", 0.7539, 0.4683, 0.2976], ["Ti", 0.2636, 0.2478, 0.5744], ["O", 0.6466, 0.5158, 0.208], ["O", 0.1323, 0.8277, 0.5129], ["O", 0.6767, 0.3032, 0.302], ["O", 0.5141, 0.8147, 0.7653], ["Ti", 0.5656, 0.3523, 0.1767], ["O", 0.5322, 0.5813, 0.6017], ["Ti", 0.0436, 0.2857, 0.4255], ["Ti", 0.0792, 0.0974, 0.7848], ["Ti", 0.4518, 0.3617, 0.9276], ["Pr", 0.8745, 0.1975, 0.23], ["O", 0.956, 0.1437, 0.4177], ["O", 0.3539, 0.9214, 0.4002], ["O", 0.0046, 0.0498, 0.1586], ["O", 0.5506, 0.2566, 0.8741], ["Pr", 0.4752, 0.8244, 0.5564], ["O", 0.1143, 0.162, 0.9344], ["O", 0.9568, 0.5583, 0.6974], ["Ti", 0.2501, 0.7337, 0.7849], ["Ti", 0.7462, 0.9313, 0.1265], ["O", 0.3112, 0.8589, 0.6816]]}, "run_times": ["r²SCAN and HSE06 on the channel's crystal in our DFT code (4 atoms): 11 s on 16 vCPUs (Intel Xeon).", "melt and quench of the insulator on the channel with PET-MAD, 10 runs (293 atoms): 763 to 1,952 s each on 16 vCPUs (AMD EPYC, Intel Xeon).", "r²SCAN relaxation of the stack in our DFT code, 10 runs (383 atoms): 670 to 1,276 s each on 16 vCPUs (Intel Xeon).", "melt, quench and vibrations of the glass with PET-MAD, on its energy's gradient, 6 runs (116 atoms): 2,062 to 2,230 s each on 4 vCPUs (Intel Xeon).", "r²SCAN relaxation of the glass in our DFT code, 6 runs (116 atoms): 202 to 1,025 s each on 16 vCPUs (AMD EPYC, Intel Xeon).", "levels of the glass in our DFT code, once with HSE06 and twice with dielectric-dependent PBE0, 6 runs (116 atoms): 675 to 998 s each on 16 vCPUs (Intel Xeon)."]}